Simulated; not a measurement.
{"formula": "Zr4AsN3", "space_group": "P6_3/mmc", "property": "optical response and colour of a metal", "method": {"name": "r²SCAN", "program": "dft", "known_error": "In our tests on 21 metals, its reflectance near 633 nm missed the measured one by 4 percentage points in the median, but by 19 to 28 in copper, TiN and AuAl₂, and in an earlier test by 38 in VN."}, "notes": ["The spectrum is that of independent particles, without local fields or spin–orbit coupling. The free electrons' damping isn't calculated, but taken as 0.1 eV. The transitions between bands are smeared by 0.1 eV, and their lifetimes, which would smooth peaks and dips, are left out.", "A reflectance is a flat surface's at normal incidence, and the colour is that of its mirror reflection in daylight. They and ε are means over polarisations. The film is free-standing and has that mean ε, and the sunlight is AM1.5G. The sphere is far smaller than the wavelength, and a value for a range is a mean over photon energy.", "The lowest plasmon is taken as the first energy at which ε₁ rises through zero with an ε₂ under 2, or under 5 if that zero is sharp. The strongest peak of energy loss can lie far higher. Over 8 eV ε₁ often grazes zero, so the plasmon can be many eV wide, and another zero could have counted. Its energy hasn't been tested against measurement."], "structure": {"cell": {"a": 3.332, "c": 23.056}, "sites": [["Zr", "4e", 0, 0, 0.1664], ["Zr", "4f", "1/3", "2/3", 0.0583], ["As", "2c", "1/3", "2/3", 0.25], ["N", "2a", 0, 0, 0], ["N", "4f", "1/3", "2/3", 0.6114]], "relaxed_in": "r²SCAN", "starting_structure": "a calculated one from the Open Quantum Materials Database"}, "values": {"unscreened_plasma_energy_of_free_electrons_eV": 2.95, "least_unscreened_plasma_energy_over_polarisations_eV": 2.79, "polarisation_of_plasmon_and_onset": "none, as they are those of the mean ε", "lowest_plasmon_eV": 15.44, "interband_onset_eV": null, "reflectance_percent": {"450 nm": 59, "550 nm": 69, "633 nm": 73, "650 nm": 74}, "permittivity_at_633_nm": {"ε1": -15, "ε2": 20}, "interband_ε2": {"0.5 eV": 80, "0.75 eV": 73, "1 eV": 59, "1.25 eV": 48, "1.5 eV": 32, "2 eV": 19, "3 eV": 5.3, "5 eV": 6.7}, "plasmonic_quality_−ε1/ε2_at_633_nm": 0.74, "colour_CIELAB": {"L*": 87, "a*": -2, "b*": 10, "C*": 10}, "sunlight_absorbed_by_an_opaque_piece_percent": 33, "daylight_through_a_10_nm_film_percent": 27, "width_of_hyperbolic_range_eV": 0.0, "absorption_of_a_small_sphere_in_water_um2_per_um3": {"400 to 700 nm": 28, "700 to 1350 nm": 3.2}, "mean_interband_ε2_from_800_to_2500_nm": 58}, "ground_state": {"method": "r²SCAN", "program": "dft", "energy_above_hull_meV_per_atom": 96, "magnetic_order": "none"}, "notes_on_the_results": {"notes": ["The free electrons' plasma energy is 2.95 eV (3.0 across c and 2.8 along c). The mean ε₁ first rises through zero at 0.40 eV, but with an ε₂ of 102 that is too damped to count as a plasmon. The lowest zero that is sharp, or has little loss, is the plasmon at 15.44 eV.", "The mean ε₂ of the transitions between bands is already over 1 at 0.3 eV, the lowest energy that is looked at, so no onset is given. A clear window, in which it stays under 1 just above the plasmon, is looked for only where the plasmon lies under 5 eV.", "At 633 nm, depending on the polarisation, it reflects 76% across c and 67% along c, a contrast of 9 points.", "Between 0.5 and 5 eV, a small sphere of it in water absorbs with its most prominent peak at 2.94 eV, where its cross-section for each volume is 59 μm² per μm³ and ε is −2.6 + 4.6i for the polarisation that absorbs most. The sphere's plasmon needs ε₁ near −3.5 and a small ε₂.", "From 0.80 eV to 1.72 eV, ε₁ is negative for one polarisation and positive for another, and that is the widest of several such stretches. But to count as hyperbolic it has to be larger in size than ε₂ in both, and no such range is 0.05 eV wide. Within that stretch it comes nearest at 1.32 eV, where ε is −26 + 47i across c and 7.4 + 36i along c."]}, "run_times": {"this_property": ["r²SCAN single point with independent-particle optics (16 atoms, 338 k-points, 189 bands, k·p interpolation between the k-points): 80 s on 4 vCPUs (AMD EPYC)."]}}